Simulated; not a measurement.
{"formula": "Mg2NiIn8", "space_group": "P4/mmm", "property": "Bader charges", "method": {"name": "r²SCAN, with Bader's analysis of the density", "program": "our DFT code", "known_error": "In our tests on over 100 crystals, our DFT code's and VASP's mean charges of an element differed by 0.01 e in the median, and by about 0.3 e at most, in perchlorates, where our DFT code's match a calculation with all the electrons."}, "notes": ["Sites are numbered by element in the order of the structure's list, and are given only where an element's atoms differ by 0.05 e or more.", "A Bader charge is not an oxidation state: in a salt it's usually smaller, and in an alloy it also counts how the atoms share the space.", "Our own script averages the atoms' charges, and gives any maximum of the density on a bond between two like atoms of a non-metal or metalloid to those atoms.", "Electrons between the atoms, as in an electride, count as an atom's unless the density has a maximum there."], "values": {"mean_charges_e": {"Mg": 1.46, "Ni": -0.5, "In": -0.3}, "charges_of_unlike_sites_e": {"In1": -0.41, "In2": -0.65, "In3": -0.07}, "mean_basin_volumes_Å3": {"Mg": 8.2, "Ni": 16.0, "In": 27.3}}, "structure": {"cell": {"a": 4.494, "c": 12.421}, "sites": [["Mg", "2g", 0, 0, 0.3104], ["Ni", "1a", 0, 0, 0], ["In", "2e", 0, 0.5, 0.5], ["In", "2h", 0.5, 0.5, 0.3052], ["In", "4i", 0, 0.5, 0.1211]], "relaxed_in": "r²SCAN", "starting_structure": "a calculated one from the Alexandria database"}, "ground_state": {"method": "r²SCAN", "program": "our DFT code", "energy_above_hull_meV_per_atom": 35, "magnetic_order": "none"}, "run_times": {"this_property": ["Our DFT code, r²SCAN single point with Bader charges (11 atoms, 384 k-points): 35 s on 4 vCPUs (AMD EPYC)."]}}